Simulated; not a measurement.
{"formula": "Bi6SnO12", "space_group": "R-3", "property": "plasma frequency and Fermi velocity", "method": {"name": "r²SCAN", "program": "The DFT code and BoltzTraP2 26.3.1", "known_error": "In our tests on 28 metals, its plasma frequencies missed the measured ones by 13% in the median and were mostly too high, most of all in the magnets Fe and FeSn, at 1.7 and 2.6 times the measured."}, "notes": ["BoltzTraP2 interpolated the bands from 3102 irreducible k-points. The sums over the Fermi surface are at 300 K, without spin–orbit coupling. The plasma frequency is Drude's, unscreened. All electrons are taken to have one mean free path λ, which isn't calculated. Correlations that make electrons heavier are left out.", "These are the figures of the magnetic order that is given, and can change much with that order.", "The remaining notes are on the crystal's structure and ground state.", "Without a U, r²SCAN can turn an insulating oxide or halide with moments into a metal.", "r²SCAN can give a metal moments that are too large, or that the real one lacks, and can choose the wrong order."], "caution": "The crystal's structure or ground state is in some doubt; see the notes after the results.", "values": {"plasma_frequency_eV": 0.95, "rms_fermi_velocity_1e5_m_per_s": 1.11, "resistivity_times_mean_free_path_1e-16_ohm_m2": 65.7, "lowest_plasma_frequency_eV": 0.8, "highest_plasma_frequency_eV": 1.02, "resistivity_times_mean_free_path_along_best_axis_1e-16_ohm_m2": 59.4, "resistivity_times_mean_free_path_along_worst_axis_1e-16_ohm_m2": 83.4, "spin_polarisation_of_current_percent": -68}, "structure": {"cell": {"a": 10.21, "c": 9.534}, "sites": [["Bi", "18f", 0.0478, 0.2482, 0.6634], ["Sn", "3a", 0, 0, 0], ["O", "18f", 0.0387, 0.2078, 0.385], ["O", "18f", 0.0458, 0.1911, 0.8851]], "relaxed_in": "r²SCAN", "starting_structure": "a calculated one from the Alexandria database"}, "ground_state": {"method": "r²SCAN", "program": "dft", "energy_above_hull_meV_per_atom": 96, "magnetic_order": "ferromagnetic", "kind_of_order_is_decided_in_this_method": false}, "notes_on_the_results": {"notes": ["The plasma frequency is 1.02 eV in the ab plane and 0.80 along c, with a root mean square of 0.95.", "The resistivity times λ is 59.4 × 10⁻¹⁶ Ω m² in the ab plane and 83.4 along c, with a harmonic mean of 65.7.", "The mean plasma frequency is 0.38 eV for the majority spin and 0.87 eV for the minority spin, which add in squares. In these sums the two spins have 0.10 and 0.33 states per eV and atom, with root-mean-square velocities of 0.92 and 1.16 × 10⁵ m/s. With one relaxation time, the current's spin polarisation is 68%, in favour of the minority spin.", "The remaining notes are on the crystal's structure and ground state.", "The magnetic order is undecided, since the lowest states are too close to rank with confidence.", "The ground state's Fermi level lies about 0.4 eV below a gap of about 2.8 eV, with 2 holes between them for every 19 atoms.", "By the formula's charges, its Bi has a partly filled s shell, so in the real crystal those ions may split into two valences, and have no moments. In our tests the lowest forms of BaBiO₃, SrBiO₃ and BiO₂ had two Bi sites and no moments."]}, "run_times": {"this_property": ["r²SCAN single point with band energies, 15 runs (19 atoms, 325 k-points, spin-polarised): from 25 s (bands at 50 k-points) to 2.6 min (bands at 320 k-points) on 16 vCPUs (AMD EPYC), summing to 23 min.", "BoltzTraP2, band interpolation and Boltzmann transport, 5 runs (19 atoms, 10 bands): from 3 s (50 irreducible k-points) to 46 s (3,102 irreducible k-points) on 4 vCPUs (AMD EPYC), summing to 63 s.", "Together these used 6.2 vCPU-hours."]}}